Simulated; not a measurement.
{"material": "amorphous Ni₆₅Mg₂₂Mo₇Ta₆", "family": "amorphous metals", "design": {"base": "Ni", "second": "Ta", "second_percent": 6, "third": "Mo", "third_percent": 7, "fourth": "Mg", "fourth_percent": 22}, "nominal_atomic_percent": {"Mg": 22.0, "Mo": 7.0, "Ni": 65.0, "Ta": 6.0}, "method": "One cell of this glass, which learned potentials quenched from the melt and DFT then relaxed. One cell's values scatter about the glass's. So fast a quench leaves more disorder than a real glass has, and the composition may really crystallise or unmix. VASP then calculated the cells in r²SCAN at one k-point, without spin. A cell counts as relaxed if no force is over 0.15 eV/Å. For the moduli, our DFT code relaxed the atoms of this cell further, to a tolerance of 0.01 eV/Å, in r²SCAN at one k-point, at VASP's volume and with spin treated as in VASP. No atom moved by more than 0.04 Å. Our DFT code then relaxed the atoms again under each of six strains, at ±1%. A cell gives no moduli if an atom then moves by over 0.15 Å. One k-point is coarse for a metal, so a finer mesh could move the moduli either way. The moduli are Voigt's averages, an upper bound. Neighbours are counted within the mean of their solid-angle shells, and their means are over the atoms. The mean bond length averages each kind of bond's median. The formation energy is from the elements' crystals and molecules, whose runs had their own cutoff and k-meshes, with no correction.", "check_against_measurements": {"summary": "Against measurements on amorphous metals, this method's mean error, and its root-mean-square error in a change, were: density 3% high and 9% (31 cases); Young's modulus 9% low and 17% (58 cases, and 2 with no value). Over amorphous materials of all sorts, they were 1% high and 2% for 50 bond lengths, and 1% high and 13% for 53 coordination numbers. No formation energy or thermal conductivity was compared. Magnetisations were compared almost only for alloys rich in Fe, Co and Ni. The spins start parallel, so a dilute alloy can keep a moment here and really be no ferromagnet, as Co₄₅Y₅₅ did, with 0.12 T. Moduli for which DFT relaxed the atoms under strain, as here, weren't compared with measurements. In those that were, a learned potential proposed how the atoms shift, which relaxes them less fully, and so gives stiffer values. So this record's method is probably further below measured moduli, on average, than that comparison shows.", "properties": {"density": {"bar": "missed, with an error in a change of 9%, against a bar of 5.5% and 80% for predicting no change", "least_change_taken_as_resolved": "10%"}, "Young's modulus": {"bar": "unchecked", "least_change_taken_as_resolved": "22%"}}}, "atoms_in_the_cell": {"Mg": 22, "Mo": 7, "Ni": 65, "Ta": 6}, "density_g_per_cm3": 7.837, "youngs_modulus_gpa": 107.631, "mean_coordination": 12.2, "mean_bond_length_angstrom": 2.626, "formation_energy_ev_per_atom": -0.01, "bulk_modulus_gpa": 141.716, "shear_modulus_gpa": 39.184, "failures": [], "structure_from_the_learned_potential": {"cubic_cell_side_angstrom": 10.876, "positions_angstrom": {"Mg": [[2.324, 9.528, 8.494], [5.029, 7.665, 2.685], [10.404, 2.535, 7.245], [6.22, 3.083, 4.294], [1.987, 4.32, 0.879], [9.069, 0.393, 9.135], [9.25, 3.773, 9.99], [5.466, 7.653, 5.783], [7.407, 2.584, 8.141], [9.448, 8.431, 9.886], [7.469, 4.443, 2.211], [7.783, 8.975, 7.46], [4.033, 10.774, 2.136], [10.705, 2.072, 2.179], [8.252, 1.182, 3.35], [8.322, 0.45, 6.089], [7.028, 9.454, 3.858], [9.038, 10.513, 1.049], [9.816, 5.941, 3.558], [9.986, 6.787, 6.494], [8.942, 6.41, 0.811], [6.07, 4.576, 6.506]], "Mo": [[0.603, 8.155, 3.859], [3.723, 0.875, 5.12], [3.553, 2.671, 3.159], [4.929, 10.755, 10.071], [4.755, 4.983, 10.174], [6.701, 7.299, 9.672], [4.559, 2.205, 0.467]], "Ni": [[5.049, 6.366, 8.059], [6.27, 2.109, 1.971], [4.866, 4.391, 1.822], [3.767, 7.496, 9.677], [8.372, 2.92, 5.648], [5.521, 5.488, 4.051], [1.175, 8.391, 6.226], [0.605, 7.401, 8.514], [10.466, 4.283, 5.49], [3.028, 7.411, 7.333], [6.934, 1.304, 10.47], [5.759, 0.707, 3.857], [1.195, 6.025, 4.904], [8.001, 7.558, 5.186], [4.491, 9.504, 4.215], [0.172, 5.641, 10.33], [0.861, 3.09, 9.377], [3.713, 5.751, 5.909], [0.492, 9.89, 10.118], [6.496, 0.281, 8.173], [8.542, 2.325, 1.061], [9.262, 3.537, 3.543], [2.199, 9.898, 4.006], [0.964, 6.282, 2.061], [6.201, 6.263, 0.9], [9.108, 8.402, 3.149], [6.621, 3.61, 0.01], [3.075, 3.219, 9.817], [4.056, 4.123, 7.785], [3.011, 9.528, 0.109], [7.933, 5.196, 4.971], [5.704, 10.337, 6.077], [7.356, 6.796, 3.09], [2.999, 7.69, 4.69], [10.689, 8.504, 1.466], [2.559, 0.849, 9.92], [1.666, 1.199, 3.462], [3.849, 3.494, 5.399], [10.525, 10.498, 3.491], [8.663, 4.584, 7.247], [6.928, 4.963, 8.97], [5.152, 8.917, 8.212], [5.52, 1.893, 6.479], [7.113, 9.672, 10.049], [0.074, 1.34, 10.736], [7.379, 6.564, 7.244], [2.206, 1.858, 1.131], [5.072, 2.243, 8.931], [10.867, 4.953, 8.037], [3.592, 6.387, 0.994], [6.452, 10.618, 1.435], [5.215, 8.606, 0.371], [3.327, 9.55, 6.238], [7.438, 8.375, 1.24], [9.782, 9.135, 5.388], [1.83, 4.489, 6.605], [10.255, 4.385, 1.473], [1.08, 3.955, 3.441], [4.128, 0.304, 7.741], [2.523, 8.246, 2.259], [1.609, 2.543, 5.359], [10.348, 1.799, 4.755], [0.689, 0.72, 8.415], [9.02, 6.221, 8.977], [10.52, 9.552, 7.663]], "Ta": [[1.21, 10.472, 1.518], [2.597, 2.164, 7.571], [3.109, 5.51, 3.41], [0.835, 0.036, 5.882], [2.279, 5.48, 8.812], [1.525, 7.589, 10.842]]}}, "structure_relaxed_by_dft": {"cubic_cell_side_angstrom": 10.897, "positions_angstrom": {"Mg": [[2.339, 9.542, 8.514], [5.008, 7.702, 2.672], [10.457, 2.568, 7.232], [6.166, 3.094, 4.24], [1.957, 4.251, 0.876], [9.099, 0.355, 9.17], [9.307, 3.786, 10.004], [5.467, 7.692, 5.812], [7.495, 2.562, 8.136], [9.46, 8.411, 9.897], [7.491, 4.438, 2.231], [7.771, 8.958, 7.485], [4.03, 10.803, 2.157], [10.79, 2.117, 2.179], [8.277, 1.211, 3.356], [8.416, 0.409, 6.108], [7.058, 9.47, 3.846], [9.037, 10.517, 1.068], [9.849, 5.963, 3.561], [9.997, 6.784, 6.543], [8.875, 6.417, 0.809], [6.101, 4.551, 6.486]], "Mo": [[0.631, 8.14, 3.833], [3.75, 0.913, 5.14], [3.387, 2.71, 3.172], [4.929, 10.89, 10.123], [4.776, 5.007, 10.209], [6.675, 7.278, 9.714], [4.598, 2.262, 0.464]], "Ni": [[5.047, 6.389, 8.029], [6.328, 2.102, 1.951], [4.875, 4.379, 1.88], [3.791, 7.494, 9.714], [8.356, 2.89, 5.636], [5.521, 5.537, 4.063], [1.17, 8.41, 6.207], [0.648, 7.435, 8.517], [10.479, 4.311, 5.501], [2.97, 7.372, 7.356], [6.991, 1.324, 10.481], [5.795, 0.697, 3.837], [1.221, 6.064, 4.998], [8.026, 7.558, 5.191], [4.495, 9.543, 4.25], [0.117, 5.734, 10.409], [0.905, 3.058, 9.358], [3.738, 5.748, 5.915], [0.465, 9.937, 10.148], [6.535, 0.267, 8.199], [8.607, 2.341, 1.041], [9.312, 3.544, 3.56], [2.198, 9.893, 4.02], [0.965, 6.296, 2.018], [6.177, 6.281, 0.949], [9.143, 8.394, 3.151], [6.673, 3.67, 0.008], [3.122, 3.206, 9.81], [4.096, 4.164, 7.812], [2.99, 9.624, 0.105], [7.973, 5.182, 4.968], [5.749, 10.356, 6.084], [7.361, 6.806, 3.096], [3.046, 7.696, 4.716], [10.668, 8.47, 1.412], [2.515, 0.874, 9.883], [1.622, 1.141, 3.509], [3.909, 3.485, 5.415], [10.515, 10.494, 3.542], [8.701, 4.566, 7.246], [6.888, 4.932, 8.913], [5.14, 8.961, 8.285], [5.627, 1.869, 6.456], [7.095, 9.672, 10.06], [0.061, 1.371, 10.762], [7.383, 6.545, 7.23], [2.273, 1.737, 1.145], [5.182, 2.322, 8.919], [0.008, 4.968, 8.116], [3.524, 6.344, 1.0], [6.46, 10.653, 1.421], [5.192, 8.684, 0.347], [3.302, 9.614, 6.255], [7.426, 8.397, 1.247], [9.797, 9.113, 5.403], [1.857, 4.487, 6.694], [10.246, 4.424, 1.476], [0.999, 4.073, 3.457], [4.178, 0.329, 7.749], [2.527, 8.276, 2.248], [1.614, 2.608, 5.31], [10.362, 1.782, 4.768], [0.679, 0.699, 8.405], [8.972, 6.187, 9.003], [10.525, 9.548, 7.662]], "Ta": [[1.16, 10.447, 1.554], [2.642, 2.174, 7.539], [3.076, 5.512, 3.438], [0.874, 0.033, 5.934], [2.293, 5.488, 8.914], [1.561, 7.647, 10.842]]}}, "run_times": ["tight r²SCAN relaxation in our DFT code, 6 runs (100 atoms): 36 to 154 s each on 16 vCPUs (AMD EPYC, Intel Xeon).", "r²SCAN relaxations in our DFT code at a strain of each sign, 27 runs (100 atoms): 54 to 198 s each on 16 vCPUs (AMD EPYC, Intel Xeon)."]}